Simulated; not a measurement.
{"formula": "CeAm2TaO6", "space_group": "P2_1/c", "property": "electric field gradients and quadrupole couplings", "method": {"name": "r²SCAN+U (U = 1 eV on Ce)", "program": "dft", "known_error": "In our tests on 74 crystals, none a known magnet or with a U, 83 quadrupole couplings lay typically 10% from the measured ones, but small ones can be far off, and in four salts with nearly degenerate d orbitals Fe's Mössbauer splittings were mostly 1.6 to 3 times too large."}, "notes": ["The gradients are for atoms at rest. Vzz is the tensor's principal value of largest size. A coupling is the size of eQVzz/h, for the isotope's tabulated quadrupole moment Q (Stone, IAEA, INDC(NDS)-0833, 2021). A site's number counts its element's sites in the structure's order.", "Spin–orbit coupling is left out, which can move the gradients at and beside Ce, Am and Ta. In our tests it moved some heavy elements' by next to nothing, and Bi's in Bi₂Se₃ by over half.", "The gradients are those of the magnetic state, whose order, uneven filling of the orbitals or slight distortion can give a site a gradient or an asymmetry that the structure's symmetry forbids. Where it makes a site's atoms differ, the largest is given. An NQR line leaves out the hyperfine field of that order, which would split it.", "The remaining notes are on the crystal's structure and ground state.", "One compound that might be among its lowest competing phases, Ce₅Am₁₁O₂₄ (structure by analogy, space group P1, with 40 atoms in its primitive cell), went uncalculated, so the energy above the hull may be too low.", "Nearly all the compounds of Am from which the hull is built are copies of like elements' compounds, so a missing competing phase is likelier than usual.", "A partly filled 5f shell has several states in r²SCAN, and a calculation can end in one that is up to 0.1 eV per atom above the lowest, with another gap and another ranking of the magnetic orders. In our tests against measurement, r²SCAN bound trivalent americium too weakly, by about 0.8 eV for each Am atom, and tetravalent by 0.4. So it can make americium divalent where it really isn't.", "The ground state's moments on americium are the spins alone, without the orbital moments that spin–orbit coupling brings. In trivalent americium, the usual kind, the orbital moment cancels the spin, so americium may really have no moment.", "r²SCAN puts the filled 5f levels of americium too high and the empty ones too low, so the real gap may be much wider than r²SCAN's, as it was by 1.5 to 2 eV in our tests of three dioxides.", "The ground state's two gaps alone don't show whether spin–orbit coupling has inverted the bands.", "With spin–orbit coupling a gap in r²SCAN+U is usually too narrow, unless the bands are inverted, so it needn't be nearer the real one than the gap without.", "r²SCAN+U can choose the wrong magnetic order, or give one to a crystal that really has none."], "caution": "Some of these results are doubtful; see the notes after them.", "structure": {"cell": {"a": 5.844, "b": 6.027, "c": 10.157, "beta": 124.52}, "sites": [["Ce", "2a", 0, 0, 0], ["Am", "4e", 0.2694, 0.0521, 0.7499], ["Ta", "2d", 0.5, 0, 0.5], ["O", "4e", 0.1617, 0.0399, 0.2757], ["O", "4e", 0.2845, 0.6855, 0.0573], ["O", "4e", 0.3891, 0.227, 0.0659]], "relaxed_in": "r²SCAN+U (U = 1 eV on Ce)", "starting_structure": "a guess, made by putting other elements into another crystal's structure, with its cell estimated from like compounds, by learned potentials and a fit to DFT's volumes"}, "values": {"sites": {"Ce": {"Vzz_1e21_V_per_m2": null}, "Am": {"Vzz_1e21_V_per_m2": null}, "Ta": {"Vzz_1e21_V_per_m2": -6.31, "asymmetry": 0.67, "isotope": "181Ta", "quadrupole_coupling_size_MHz": 484, "highest_NQR_line_MHz": 98.7}, "O1": {"Vzz_1e21_V_per_m2": -0.99, "asymmetry": 0.53, "isotope": "17O", "quadrupole_coupling_size_MHz": 0.614, "highest_NQR_line_MHz": 0.175}, "O2": {"Vzz_1e21_V_per_m2": 1.64, "asymmetry": 0.53, "Vzz_axis": "at 84° to its shortest bond (to Ta)", "isotope": "17O", "quadrupole_coupling_size_MHz": 1.01, "highest_NQR_line_MHz": 0.29}, "O3": {"Vzz_1e21_V_per_m2": -1.62, "asymmetry": 0.92, "Vzz_axis": "at 71° to its shortest bond (to Ta)", "isotope": "17O", "quadrupole_coupling_size_MHz": 1.0, "highest_NQR_line_MHz": 0.269}}}, "ground_state": {"method": "r²SCAN+U", "program": "dft", "energy_above_hull_meV_per_atom": 22, "magnetic_order": "antiferromagnetic", "kind_of_order_is_decided_in_this_method": false}, "notes_on_the_results": {"notes": ["In 10²¹ V/m², Vzz comes out as +5.25 (asymmetry 0.45) at Ce and −27.5 (asymmetry 0.81) at Am. That isn't given as a value, since the f shell may be partly filled, and this calculation can't be relied on for which of its orbitals are filled.", "By Löwdin's projections, O1's p orbital along the axis of Vzz holds 1.65 electrons, and the two across it 1.64 each on average; O2's p orbital along the axis of Vzz holds 1.63 electrons, and the two across it 1.65 each on average; O3's p orbital along the axis of Vzz holds 1.66 electrons, and the two across it 1.63 each on average. These counts move charge from anions to cations, so they compare only between sites with like neighbours, and to about 0.03 electron. In our tests an imbalance of under 0.2 electron followed the gradient poorly.", "Where the asymmetry is near 1, Vzz's sign and axis say little.", "The remaining notes are on the crystal's structure and ground state.", "The magnetic order is undecided, since the lowest states are too close to rank with confidence.", "The electrons with a U may settle in several states, and this is the lowest that a search found in this cell."]}, "run_times": {"this_property": ["r²SCAN+U single point with electric field gradients (20 atoms, 144 k-points, spin-polarised): 5.0 min on 16 vCPUs (Intel Xeon).", "r²SCAN+U single point (20 atoms, 144 k-points, spin-polarised): 4.3 min on 16 vCPUs (Intel Xeon).", "Together these used 2.5 vCPU-hours."]}}